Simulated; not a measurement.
{"formula": "Ba2MnTaS6", "space_group": "Fm-3m", "property": "band gap", "method": {"name": "HSE06, without phonons or spin–orbit coupling", "program": "dft", "known_error": "In our tests HSE06 left no gap in two magnets that are measured to have one of about 1 eV or more."}, "notes": ["The calculation keeps the crystal's symmetry, so it could miss a gap that needs orbitals or charges to order, or atoms to pair.", "The remaining notes are on the crystal's structure and ground state.", "Without a U, r²SCAN can turn an insulating sulfide or selenide with moments into a metal, as r²SCAN did GaV₄S₈ in our tests, though most such metals had no gap in HSE06 either.", "r²SCAN can give a metal moments that are too large, or that the real one lacks, and can choose the wrong order."], "structure": {"cell": {"a": 9.712}, "sites": [["Ba", "8c", 0.25, 0.25, 0.25], ["Mn", "4a", 0, 0, 0], ["Ta", "4b", 0.5, 0.5, 0.5], ["S", "24e", 0.2505, 0, 0]], "relaxed_in": "r²SCAN", "starting_structure": "a calculated one from the Open Quantum Materials Database"}, "values": {"band_gap_eV": 0.0}, "ground_state": {"method": "r²SCAN", "program": "dft", "energy_above_hull_meV_per_atom": 77, "band_gap_eV": 0.0, "band_gap_with_spin_orbit_eV": 0.0, "magnetic_order": "antiferromagnetic"}, "run_times": {"this_property": ["HSE06 single point with band energies (20 atoms, 32 k-points, bands at 4 k-points, spin-polarised): 57 s on 16 vCPUs (AMD EPYC).", "HSE06 single point with band energies (20 atoms, 32 k-points, bands at 4 k-points, spin-polarised): 75 s on 32 vCPUs (Intel Xeon).", "PBEsol+U single point, 2 runs (20 atoms, 8 k-points, spin-polarised): 10 s each on 4 vCPUs (AMD EPYC).", "PBEsol+U search for the lowest filling of the orbitals (20 atoms, 8 k-points, spin-polarised, light settings): 8 s on 4 vCPUs (AMD EPYC).", "Together these used 57 vCPU-minutes."]}}